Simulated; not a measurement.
{"formula": "EuZrS3", "space_group": "Pnma", "property": "electric field gradients and quadrupole couplings", "method": {"name": "r²SCAN", "program": "dft", "known_error": "In our tests on 74 crystals, none a known magnet or with a U, 83 quadrupole couplings lay typically 10% from the measured ones, but small ones can be far off, and in four salts with nearly degenerate d orbitals Fe's Mössbauer splittings were mostly 1.6 to 3 times too large."}, "notes": ["The gradients are for atoms at rest. Vzz is the tensor's principal value of largest size. A coupling is the size of eQVzz/h, for the isotope's tabulated quadrupole moment Q (Stone, IAEA, INDC(NDS)-0833, 2021). A site's number counts its element's sites in the structure's order.", "Spin–orbit coupling is left out, which can move the gradients at and beside Eu. In our tests it moved some heavy elements' by next to nothing, and Bi's in Bi₂Se₃ by over half.", "We haven't compared a gradient at Eu with measurement, so the known error doesn't cover it.", "The gradients are those of the magnetic state, whose order, uneven filling of the orbitals or slight distortion can give a site a gradient or an asymmetry that the structure's symmetry forbids. Where it makes a site's atoms differ, the largest is given. An NQR line leaves out the hyperfine field of that order, which would split it.", "The remaining notes are on the crystal's structure and ground state.", "r²SCAN can make the volume of a compound of divalent Eu 5% too small.", "r²SCAN can choose the wrong magnetic order in a metal."], "caution": "Some of these results are doubtful; see the notes after them.", "values": {"sites": {"Eu": {"Vzz_1e21_V_per_m2": -4.08, "asymmetry": 0.31, "isotope": "151Eu", "quadrupole_coupling_size_MHz": 89.1, "highest_NQR_line_MHz": 26.2}, "Zr": {"Vzz_1e21_V_per_m2": -4.07, "asymmetry": 0.63, "isotope": "91Zr", "quadrupole_coupling_size_MHz": 17.3, "highest_NQR_line_MHz": 4.88}, "S1": {"Vzz_1e21_V_per_m2": 3.36, "asymmetry": 0.64, "Vzz_axis": "at 85° to its shortest bond (to Zr)", "isotope": "33S", "quadrupole_coupling_size_MHz": 5.64, "highest_NQR_line_MHz": 3.01}, "S2": {"Vzz_1e21_V_per_m2": -2.06, "asymmetry": 0.43, "Vzz_axis": "at 68° to its shortest bond (to Zr)", "isotope": "33S", "quadrupole_coupling_size_MHz": 3.46, "highest_NQR_line_MHz": 1.78}, "S3": {"Vzz_1e21_V_per_m2": 0.67, "asymmetry": 0.77, "Vzz_axis": "along b", "isotope": "33S", "quadrupole_coupling_size_MHz": 1.13, "highest_NQR_line_MHz": 0.618}}}, "structure": {"cell": {"a": 8.501, "b": 3.81, "c": 13.685}, "sites": [["Eu", "4c", 0.0638, 0.25, 0.1805], ["Zr", "4c", 0.3243, 0.25, 0.9463], ["S", "4c", 0.2024, 0.25, 0.7826], ["S", "4c", 0.341, 0.25, 0.5202], ["S", "4c", 0.4882, 0.25, 0.1081]], "relaxed_in": "r²SCAN", "starting_structure": "a measured one from the Crystallography Open Database"}, "ground_state": {"method": "r²SCAN", "program": "dft", "energy_above_hull_meV_per_atom": 0, "magnetic_order": "antiferromagnetic", "kind_of_order_is_decided_in_this_method": false}, "notes_on_the_results": {"notes": ["By Löwdin's projections, S1's p orbital along the axis of Vzz holds 1.54 electrons, and the two across it 1.58 each on average; S2's p orbital along the axis of Vzz holds 1.60 electrons, and the two across it 1.56 each on average; S3's p orbital along the axis of Vzz holds 1.56 electrons, and the two across it 1.57 each on average. These counts move charge from anions to cations, so they compare only between sites with like neighbours, and to about 0.03 electron. In our tests an imbalance of under 0.2 electron followed the gradient poorly.", "At Eu and Zr, a coarser mesh of k-points may change the gradient by up to a quarter, or by 0.04 × 10²¹ V/m² where it is small.", "The remaining notes are on the crystal's structure and ground state.", "The magnetic order is undecided, since the lowest states are too close to rank with confidence.", "r²SCAN puts europium's filled 4f states too high, which often closes a gap. In that functional the crystal's electrons nearly fill whole bands, so the real one may well be a semiconductor."]}, "run_times": {"this_property": ["r²SCAN single point with electric field gradients, 2 runs (20 atoms, spin-polarised): 1.7 min (198 k-points) and 5.1 min (468 k-points) on 16 vCPUs (AMD EPYC).", "r²SCAN single point (20 atoms, 198 k-points, spin-polarised): 3.7 min on 16 vCPUs (AMD EPYC).", "Together these used 2.8 vCPU-hours."]}}